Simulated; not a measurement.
{"formula": "Ba2Pt5Au5", "space_group": "Pmmm", "property": "plasma frequency and Fermi velocity", "method": {"name": "r²SCAN", "program": "The DFT code and BoltzTraP2 26.3.1", "known_error": "In our tests on 28 metals, its plasma frequencies missed the measured ones by 13% in the median and were mostly too high, most of all in the magnets Fe and FeSn, at 1.7 and 2.6 times the measured."}, "notes": ["BoltzTraP2 interpolated the bands from 2520 irreducible k-points. The sums over the Fermi surface are at 300 K, without spin–orbit coupling. The plasma frequency is Drude's, unscreened. All electrons are taken to have one mean free path λ, which isn't calculated. Correlations that make electrons heavier are left out."], "structure": {"cell": {"a": 4.479, "b": 5.621, "c": 9.823}, "sites": [["Ba", "1a", 0, 0, 0], ["Ba", "1g", 0, 0.5, 0.5], ["Pt", "1d", 0.5, 0, 0.5], ["Pt", "4v", 0.5, 0.2503, 0.2539], ["Au", "1f", 0.5, 0.5, 0], ["Au", "2q", 0, 0, 0.333], ["Au", "2r", 0, 0.5, 0.1743]], "relaxed_in": "r²SCAN", "starting_structure": "a calculated one from the Alexandria database"}, "values": {"plasma_frequency_eV": 3.89, "rms_fermi_velocity_1e5_m_per_s": 5.57, "resistivity_times_mean_free_path_1e-16_ohm_m2": 20.4, "lowest_plasma_frequency_eV": 3.21, "highest_plasma_frequency_eV": 4.71, "resistivity_times_mean_free_path_along_best_axis_1e-16_ohm_m2": 16.0, "resistivity_times_mean_free_path_along_worst_axis_1e-16_ohm_m2": 26.4}, "ground_state": {"method": "r²SCAN", "program": "dft", "energy_above_hull_meV_per_atom": 0, "magnetic_order": "none"}, "notes_on_the_results": {"notes": ["The plasma frequency is 4.71 eV along a, 3.61 along b and 3.21 along c, with a root mean square of 3.89. On their own k-mesh, these sums have 0.39 states per eV and atom at the Fermi level.", "The resistivity times λ is 16.0 × 10⁻¹⁶ Ω m² along a, 21.5 along b and 26.4 along c, with a harmonic mean of 20.4."]}, "run_times": {"this_property": ["r²SCAN single point with band energies, 13 runs (12 atoms, 180 k-points): from 15 s (bands at 69 k-points) to 38 s (bands at 320 k-points) on 16 vCPUs (AMD EPYC), summing to 6.3 min.", "BoltzTraP2, band interpolation and Boltzmann transport, 5 runs (12 atoms): from 4 s (7 bands, 69 irreducible k-points) to 35 s (8 bands, 2,520 irreducible k-points) on 4 vCPUs (Intel Xeon), summing to 57 s.", "Together these used 1.7 vCPU-hours."]}}